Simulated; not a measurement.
{"material": "V₃Si on InAlP₂(110)", "family": "semiconductors under one contact", "design": {"semiconductor": "InAlP2", "face": "(110)", "contact": "V3Si"}, "name": "V₃Si on InAlP₂(110)", "semiconductor": "InAlP2", "semiconductor_face": "(110)", "contact": "V3Si", "contact_structure": "A15", "contact_space_group": "Pm-3n", "spin": "none, so any magnetic order is left out", "terminating_element": null, "segregated_element": null, "method": "Periodic cells of alternating semiconductor and contact, each with two interfaces and its own orientation of the contact, which takes the strain. The learned potential PET-MAD chose each cell's endings and arrangement. Our DFT code then relaxed all but the semiconductor's middle in r²SCAN (PAW, 480 eV). A barrier joins r²SCAN's Fermi level to the bulk's HSE06 band edges through the electrostatic potential in that middle, with spin–orbit coupling in the valence edge. It and the interface energy are means of the cell's two interfaces. The interface energy is against the bulk semiconductor and the strained contact, whose strain energy is the learned potential's, at the chemical potentials given, which are in the middle of any range that is left free, and against the pure element for any added atoms. That with no reservoir has each cell at the potentials that favour it least, of those that the two crystals allow with the difference between the two mixed elements held as given. A relaxation has settled once its forces are under 0.12 eV/Å and the next step promises under 0.03 eV, or once they are under 0.35 eV/Å and two steps have gained under 0.03 eV.", "check_against_measurements": {"summary": "The calculated electron barriers were compared with 84 published values, for cleanly laid metals and a few silicides on 16 semiconductors, and their difference between two semiconductors under one contact was 0.42 eV off (root mean square), or 0.38 eV without two partly finished cases. Diamond, SiC, GaN and ZnO were then set aside, as their barriers had been 0.6 to 1.2 eV off in separate checks of changing the contact, and on the other eleven it was 0.30 eV off, against 0.58 eV for predicting none, with barriers that were 0.16 eV too low on average, and nearly 0.4 eV on ZnS, ZnTe and CdTe. The difference between two contacts on one III–V crystal was worse than predicting none, and so was that between two nitrides or other such compounds on Si or Ge. On Ge, counting a later comparison, six of the seven contacts that were calculated under 0.35 eV measure 0.49 to 0.60. The ordered alloys, InAs, GaSb, AlSb, AlP, BP, BAs, BeTe, CdSe, the polar faces of CdS, compound contacts on any of these but Si and Ge, hole barriers, interface energies and the effect of changing the face are unchecked.", "properties": {"electron barrier": {"bar": "missed, with an error in a change of 0.42 eV, against a bar of 0.40 and 1.50 for predicting no change, once two partly finished cases are counted", "least_change_taken_as_resolved": "0.45 eV"}}, "failed": {"a barrier's change between two contacts on one III–V crystal": "an error in a change of 0.22 eV, against a bar of 0.40 and 0.17 for predicting no change", "a barrier's change between two nitrides or other such compounds on Si or Ge": "an error in a change of 0.36 eV, against a bar of 0.40 and 0.26 for predicting no change"}}, "notes": ["with one cell, the barrier is that of the arrangement found, and another search could give a different one", "every interface is clean and at 0 K; the search lets the outer 3 to 4 Å of each crystal mix, which for a reactive metal can take up most or all of the contact, as that may be only 11 Å thick", "the search is short and can miss the lowest arrangement, and the barriers have no image lowering or band bending", "the k-mesh is shifted to leave out the zone's centre, so states at a band's very edge aren't sampled; a negative barrier means that the Fermi level lies in the band, and its size is rough", "VASP supplied the band edges' small steps from the k-mesh to the true extrema, and the spin–orbit shift", "the two mixed elements' chemical potentials differ as the energies of formation of InP and AlP do, or as nearly as the contact allows", "InAlP₂ is an ordered crystal, which stands for the alloy with equal parts"], "caution": "Some of these results are doubtful; see the notes after them.", "electron_barrier_eV": 0.87, "hole_barrier_eV": 1.36, "hse06_band_gap_eV": 2.23, "interface_energy_J_per_m2": 0.79, "interface_energy_with_no_reservoir_J_per_m2": 1.34, "values_are": "means over the cells", "cells_without_a_result": 0, "barrier_standard_error_eV": 0.18, "barrier_standard_error_is": "from the difference between a cell's two interfaces", "chemical_potentials_against_the_elements_eV": {"In": -0.36, "Al": -1.1, "P": -0.36, "V": -0.34, "Si": -1.01}, "cells": [{"contact_face": "(110)", "contact_strains_percent": [-0.7, -1.0], "area_angstrom2": 91.3, "formula": "Al24In24P55Si24V83", "electron_barrier_eV": 0.87, "hole_barrier_eV": 1.36, "interface_energy_J_per_m2": 0.79, "rough_electron_barriers_at_the_semiconductors_upper_and_lower_faces_from_the_field_in_its_middle_eV": [1.06, 0.69], "k_mesh": [4, 2, 1], "largest_force_eV_per_angstrom": 0.114, "relaxation_settled": true, "thickest_mixed_layer_angstrom": 0.2, "contact_atoms": 107, "contact_atoms_over_3.6_angstrom_from_the_semiconductors": 71, "structure_from_the_learned_potential": {"lattice_angstrom": [[8.024, 0.0, 0.0], [0.0, 11.384, 0.0], [3.812, 2.966, 39.889]], "species": ["Si", "Si", "Si", "Si", "Si", "Si", "V", "V", "V", "V", "V", "V", "V", "V", "V", "V", "V", "V", "P", "V", "V", "V", "V", "P", "V", "P", "P", "P", "P", "Al", "P", "P", "P", "Al", "Al", "P", "Al", "In", "In", "In", "P", "In", "P", "P", "P", "Al", "P", "Al", "P", "Al", "P", "Al", "P", "In", "In", "In", "In", "P", "P", "P", "P", "Al", "P", "Al", "P", "Al", "P", "Al", "P", "In", "In", "In", "In", "P", "P", "P", "P", "Al", "P", "Al", "P", "Al", "P", "Al", "P", "In", "In", "In", "In", "P", "P", "P", "P", "Al", "P", "Al", "P", "Al", "P", "Al", "P", "P", "P", "P", "In", "In", "In", "P", "In", "Al", "P", "Al", "Al", "P", "P", "P", "Al", "P", "P", "P", "In", "In", "In", "In", "P", "P", "V", "V", "V", "V", "V", "V", "V", "V", "V", "V", "V", "V", "Si", "Si", "Si", "Si", "Si", "Si", "V", "V", "V", "V", "V", "V", "V", "V", "V", "V", "V", "V", "V", "V", "V", "V", "V", "V", "Si", "Si", "Si", "Si", "Si", "Si", "V", "V", "V", "V", "V", "V", "V", "V", "V", "V", "V", "V", "V", "V", "V", "V", "V", "V", "Si", "Si", "Si", "Si", "Si", "Si", "V", "V", "V", "V", "V", "V", "V", "V", "V", "V", "V", "V", "V", "V", "V", "V", "V", "V"], "cartesian_positions_angstrom": [[3.002, 9.627, -14.629], [7.02, 9.653, -14.575], [5.693, 5.818, -14.577], [0.29, 2.059, -14.524], [1.719, 5.878, -14.54], [4.356, 2.019, -14.418], [7.644, 7.223, -13.909], [5.138, 8.226, -13.851], [7.769, 4.477, -13.792], [2.29, 3.443, -13.777], [2.308, 0.691, -13.654], [4.929, 10.969, -13.508], [7.678, 11.52, -13.034], [0.973, 9.663, -12.957], [3.752, 5.871, -12.937], [5.059, 3.978, -12.857], [2.431, 7.824, -12.776], [6.33, 2.033, -12.635], [3.017, 10.44, -12.063], [0.924, 2.486, -12.014], [1.179, 5.508, -12.018], [6.31, 6.246, -11.992], [3.586, 1.719, -11.917], [0.309, 7.708, -11.784], [6.525, 9.035, -11.783], [4.508, 7.862, -11.705], [2.961, 3.968, -11.583], [7.212, 4.057, -11.529], [6.056, 11.279, -11.349], [0.444, 10.868, -10.522], [5.368, 1.668, -10.315], [2.284, 6.882, -10.25], [1.784, 1.404, -10.084], [4.32, 5.636, -10.09], [3.622, 11.302, -9.92], [6.255, 7.088, -9.719], [0.07, 5.674, -9.694], [1.866, 8.424, -8.152], [6.006, 2.795, -8.051], [2.073, 2.83, -8.018], [0.02, 10.191, -8.146], [6.013, 8.74, -7.886], [4.054, 4.4, -8.042], [3.877, 10.052, -7.976], [0.024, 4.264, -7.862], [0.0, 0.0, -6.018], [6.018, 6.986, -6.018], [0.0, 5.692, -6.018], [6.018, 1.294, -6.018], [4.012, 0.0, -6.018], [2.006, 6.986, -6.018], [4.012, 5.692, -6.018], [2.006, 1.294, -6.018], [6.018, 8.538, -4.012], [6.018, 2.846, -4.012], [2.006, 8.538, -4.012], [2.006, 2.846, -4.012], [0.0, 10.09, -4.012], [0.0, 4.398, -4.012], [4.012, 10.09, -4.012], [4.012, 4.398, -4.012], [0.0, 0.0, -2.006], [6.018, 6.986, -2.006], [0.0, 5.692, -2.006], [6.018, 1.294, -2.006], [4.012, 0.0, -2.006], [2.006, 6.986, -2.006], [4.012, 5.692, -2.006], [2.006, 1.294, -2.006], [6.018, 8.538, 0.0], [6.018, 2.846, 0.0], [2.006, 8.538, 0.0], [2.006, 2.846, 0.0], [0.0, 10.09, 0.0], [0.0, 4.398, 0.0], [4.012, 10.09, 0.0], [4.012, 4.398, 0.0], [0.0, 0.0, 2.006], [6.018, 6.986, 2.006], [0.0, 5.692, 2.006], [6.018, 1.294, 2.006], [4.012, 0.0, 2.006], [2.006, 6.986, 2.006], [4.012, 5.692, 2.006], [2.006, 1.294, 2.006], [6.018, 8.538, 4.012], [6.018, 2.846, 4.012], [2.006, 8.538, 4.012], [2.006, 2.846, 4.012], [0.0, 10.09, 4.012], [0.0, 4.398, 4.012], [4.012, 10.09, 4.012], [4.012, 4.398, 4.012], [0.0, 0.0, 6.018], [6.018, 6.986, 6.018], [0.0, 5.692, 6.018], [6.018, 1.294, 6.018], [4.012, 0.0, 6.018], [2.006, 6.986, 6.018], [4.012, 5.692, 6.018], [2.006, 1.294, 6.018], [3.984, 4.292, 7.94], [8.012, 10.07, 7.975], [0.04, 4.343, 7.998], [2.065, 8.606, 8.002], [5.962, 8.609, 8.0], [6.019, 2.837, 8.014], [4.006, 10.218, 8.163], [1.99, 2.753, 8.065], [4.09, 5.599, 9.87], [6.092, 6.862, 9.831], [0.147, 5.736, 9.914], [7.835, 11.369, 9.933], [2.181, 7.0, 9.94], [5.897, 1.384, 10.082], [1.826, 1.253, 10.116], [3.892, 11.413, 10.345], [7.253, 9.96, 11.75], [4.1, 4.755, 12.154], [0.261, 5.019, 12.189], [6.212, 2.809, 12.209], [6.034, 7.198, 12.304], [1.426, 2.508, 12.331], [2.856, 7.561, 12.388], [3.825, 10.625, 12.828], [0.475, 10.997, 13.238], [2.16, 4.956, 13.702], [6.129, 10.716, 13.795], [7.578, 8.832, 13.834], [0.62, 6.796, 13.82], [3.669, 3.141, 13.84], [4.818, 1.194, 13.969], [2.214, 0.694, 14.368], [2.141, 9.433, 14.373], [4.84, 5.588, 14.366], [4.697, 8.468, 14.373], [7.383, 4.44, 14.388], [7.564, 1.612, 14.454], [2.782, 6.918, 15.312], [1.484, 3.094, 15.353], [6.771, 6.925, 15.424], [5.507, 3.122, 15.505], [4.14, 10.72, 15.52], [0.114, 10.68, 15.556], [0.752, 5.438, 16.094], [3.508, 4.589, 16.118], [6.089, 9.261, 16.173], [0.826, 8.337, 16.157], [3.461, 1.682, 16.197], [6.211, 0.768, 16.219], [0.823, 1.231, 17.014], [3.45, 8.79, 16.978], [6.152, 5.03, 17.013], [2.134, 10.708, 17.055], [4.771, 6.92, 16.97], [7.521, 3.106, 17.012], [2.147, 3.603, 17.823], [4.832, 11.195, 17.912], [7.481, 7.383, 17.843], [4.812, 2.648, 17.895], [7.454, 10.206, 17.914], [2.123, 6.429, 17.797], [6.837, 1.229, 18.702], [1.458, 8.792, 18.667], [4.135, 5.024, 18.659], [2.811, 1.234, 18.694], [5.456, 8.793, 18.676], [0.137, 5.016, 18.658], [0.808, 2.657, 19.529], [3.458, 10.224, 19.519], [6.142, 6.433, 19.515], [0.815, 11.181, 19.526], [3.464, 7.376, 19.513], [6.16, 3.609, 19.532], [6.153, 10.7, 20.348], [0.8, 6.9, 20.341], [3.477, 3.135, 20.357], [7.483, 8.799, 20.348], [2.135, 5.011, 20.348], [4.816, 1.233, 20.361], [7.495, 1.711, 21.186], [2.139, 9.27, 21.16], [4.807, 5.488, 21.168], [2.136, 0.76, 21.173], [4.811, 8.323, 21.166], [7.496, 4.547, 21.177], [4.144, 10.704, 21.991], [6.82, 6.907, 22.012], [1.471, 3.13, 22.038], [0.134, 10.708, 22.006], [2.798, 6.894, 22.016], [5.484, 3.133, 22.029], [6.138, 0.748, 22.813], [0.801, 8.329, 22.829], [3.464, 4.536, 22.874], [6.162, 9.282, 22.838], [0.792, 5.48, 22.898], [3.476, 1.701, 22.84], [3.5, 8.793, 23.64], [6.161, 5.02, 23.701], [0.805, 1.234, 23.664], [4.816, 6.902, 23.672], [7.493, 3.149, 23.725], [2.146, 10.71, 23.645], [4.823, 11.187, 24.462], [7.509, 7.372, 24.518], [2.078, 3.573, 24.583], [7.512, 10.23, 24.496], [2.12, 6.413, 24.536], [4.812, 2.675, 24.516]]}, "structure_relaxed_in_r2scan": {"lattice_angstrom": [[8.024, 0.0, 0.0], [0.0, 11.384, 0.0], [3.686, 2.978, 39.925]], "species": ["Si", "Si", "Si", "Si", "Si", "Si", "V", "V", "V", "V", "V", "V", "V", "V", "V", "V", "V", "V", "P", "V", "V", "V", "V", "P", "V", "P", "P", "P", "P", "Al", "P", "P", "P", "Al", "Al", "P", "Al", "In", "In", "In", "P", "In", "P", "P", "P", "Al", "P", "Al", "P", "Al", "P", "Al", "P", "In", "In", "In", "In", "P", "P", "P", "P", "Al", "P", "Al", "P", "Al", "P", "Al", "P", "In", "In", "In", "In", "P", "P", "P", "P", "Al", "P", "Al", "P", "Al", "P", "Al", "P", "In", "In", "In", "In", "P", "P", "P", "P", "Al", "P", "Al", "P", "Al", "P", "Al", "P", "P", "P", "P", "In", "In", "In", "P", "In", "Al", "P", "Al", "Al", "P", "P", "P", "Al", "P", "P", "P", "In", "In", "In", "In", "P", "P", "V", "V", "V", "V", "V", "V", "V", "V", "V", "V", "V", "V", "Si", "Si", "Si", "Si", "Si", "Si", "V", "V", "V", "V", "V", "V", "V", "V", "V", "V", "V", "V", "V", "V", "V", "V", "V", "V", "Si", "Si", "Si", "Si", "Si", "Si", "V", "V", "V", "V", "V", "V", "V", "V", "V", "V", "V", "V", "V", "V", "V", "V", "V", "V", "Si", "Si", "Si", "Si", "Si", "Si", "V", "V", "V", "V", "V", "V", "V", "V", "V", "V", "V", "V", "V", "V", "V", "V", "V", "V"], "cartesian_positions_angstrom": [[3.128, 9.608, -14.773], [7.151, 9.606, -14.619], [5.825, 5.791, -14.631], [0.402, 2.051, -14.606], [1.822, 5.838, -14.631], [4.442, 1.992, -14.457], [7.794, 7.183, -13.799], [5.302, 8.132, -13.848], [7.872, 4.459, -13.797], [2.375, 3.449, -13.822], [2.385, 0.684, -13.71], [5.03, 10.937, -13.571], [7.793, 11.506, -13.105], [1.118, 9.641, -12.989], [3.837, 5.844, -13.022], [5.149, 3.956, -12.948], [2.556, 7.822, -13.081], [6.445, 1.962, -12.696], [3.102, 10.526, -12.075], [1.032, 2.456, -12.081], [1.288, 5.434, -12.068], [6.372, 6.169, -12.08], [3.631, 1.672, -11.929], [0.651, 7.74, -11.636], [6.677, 8.967, -11.832], [4.495, 7.861, -11.738], [3.084, 3.953, -11.628], [7.296, 3.998, -11.556], [6.145, 11.198, -11.43], [0.458, 10.936, -10.548], [5.443, 1.603, -10.362], [1.707, 6.789, -9.862], [1.866, 1.398, -10.077], [3.937, 5.837, -10.233], [3.701, 11.318, -9.912], [6.04, 7.102, -9.861], [-0.256, 5.508, -9.666], [1.879, 8.561, -7.979], [5.844, 2.786, -8.066], [2.016, 2.856, -8.027], [0.004, 10.233, -8.151], [6.076, 8.681, -7.922], [3.952, 4.502, -8.12], [3.952, 10.048, -7.98], [-0.105, 4.188, -7.803], [0.0, 0.0, -6.018], [6.018, 6.986, -6.018], [0.0, 5.692, -6.018], [6.018, 1.294, -6.018], [4.012, 0.0, -6.018], [2.006, 6.986, -6.018], [4.012, 5.692, -6.018], [2.006, 1.294, -6.018], [6.018, 8.538, -4.012], [6.018, 2.846, -4.012], [2.006, 8.538, -4.012], [2.006, 2.846, -4.012], [0.0, 10.09, -4.012], [0.0, 4.398, -4.012], [4.012, 10.09, -4.012], [4.012, 4.398, -4.012], [0.0, 0.0, -2.006], [6.018, 6.986, -2.006], [0.0, 5.692, -2.006], [6.018, 1.294, -2.006], [4.012, 0.0, -2.006], [2.006, 6.986, -2.006], [4.012, 5.692, -2.006], [2.006, 1.294, -2.006], [6.018, 8.538, 0.0], [6.018, 2.846, 0.0], [2.006, 8.538, 0.0], [2.006, 2.846, 0.0], [0.0, 10.09, 0.0], [0.0, 4.398, 0.0], [4.012, 10.09, 0.0], [4.012, 4.398, 0.0], [0.0, 0.0, 2.006], [6.018, 6.986, 2.006], [0.0, 5.692, 2.006], [6.018, 1.294, 2.006], [4.012, 0.0, 2.006], [2.006, 6.986, 2.006], [4.012, 5.692, 2.006], [2.006, 1.294, 2.006], [6.018, 8.538, 4.012], [6.018, 2.846, 4.012], [2.006, 8.538, 4.012], [2.006, 2.846, 4.012], [0.0, 10.09, 4.012], [0.0, 4.398, 4.012], [4.012, 10.09, 4.012], [4.012, 4.398, 4.012], [0.0, 0.0, 6.018], [6.018, 6.986, 6.018], [0.0, 5.692, 6.018], [6.018, 1.294, 6.018], [4.012, 0.0, 6.018], [2.006, 6.986, 6.018], [4.012, 5.692, 6.018], [2.006, 1.294, 6.018], [3.988, 4.294, 7.938], [8.033, 10.063, 7.964], [0.048, 4.348, 7.994], [2.082, 8.587, 8.015], [5.967, 8.622, 7.997], [6.026, 2.846, 8.009], [4.003, 10.214, 8.155], [1.997, 2.756, 8.069], [4.116, 5.595, 9.874], [6.106, 6.864, 9.798], [0.173, 5.748, 9.905], [7.865, 11.4, 9.9], [2.21, 7.001, 9.974], [5.907, 1.352, 10.033], [1.84, 1.291, 10.143], [3.891, 11.393, 10.364], [7.319, 9.971, 11.708], [4.233, 4.766, 12.168], [0.301, 5.008, 12.167], [6.22, 2.696, 12.162], [6.011, 7.226, 12.248], [1.486, 2.564, 12.348], [2.734, 7.6, 12.416], [3.824, 10.628, 12.835], [0.44, 11.006, 13.213], [2.213, 4.961, 13.722], [6.113, 10.748, 13.778], [7.557, 8.825, 13.799], [0.546, 6.732, 13.854], [3.783, 3.15, 13.865], [4.782, 1.213, 14.018], [2.194, 0.671, 14.364], [2.143, 9.464, 14.42], [4.772, 5.779, 14.314], [4.646, 8.48, 14.362], [7.433, 4.255, 14.294], [7.586, 1.615, 14.486], [2.743, 6.941, 15.348], [1.517, 3.082, 15.385], [6.76, 6.93, 15.475], [5.532, 3.115, 15.581], [4.135, 10.722, 15.531], [0.1, 10.669, 15.553], [0.767, 5.4, 16.088], [3.492, 4.6, 16.124], [6.086, 9.287, 16.19], [0.787, 8.326, 16.152], [3.492, 1.712, 16.22], [6.182, 0.729, 16.238], [0.808, 1.209, 17.02], [3.452, 8.82, 16.992], [6.153, 5.033, 17.041], [2.124, 10.714, 17.051], [4.759, 6.919, 16.963], [7.54, 3.106, 17.02], [2.158, 3.607, 17.829], [4.814, 11.188, 17.906], [7.481, 7.38, 17.862], [4.807, 2.649, 17.921], [7.463, 10.215, 17.905], [2.117, 6.434, 17.808], [6.831, 1.23, 18.713], [1.458, 8.799, 18.677], [4.136, 5.031, 18.664], [2.8, 1.232, 18.71], [5.458, 8.789, 18.678], [0.146, 5.019, 18.673], [0.793, 2.652, 19.52], [3.464, 10.22, 19.515], [6.143, 6.435, 19.498], [0.809, 11.187, 19.522], [3.467, 7.384, 19.498], [6.159, 3.613, 19.518], [6.15, 10.695, 20.353], [0.808, 6.906, 20.346], [3.467, 3.132, 20.359], [7.478, 8.796, 20.346], [2.143, 5.02, 20.346], [4.81, 1.237, 20.37], [7.504, 1.712, 21.201], [2.141, 9.266, 21.169], [4.811, 5.488, 21.169], [2.14, 0.764, 21.19], [4.813, 8.318, 21.169], [7.497, 4.545, 21.186], [4.135, 10.698, 21.996], [6.821, 6.911, 22.004], [1.475, 3.133, 22.035], [0.142, 10.708, 21.996], [2.796, 6.894, 22.025], [5.488, 3.137, 22.025], [6.134, 0.737, 22.78], [0.797, 8.338, 22.821], [3.469, 4.533, 22.851], [6.159, 9.297, 22.806], [0.785, 5.483, 22.897], [3.477, 1.705, 22.83], [3.491, 8.79, 23.669], [6.141, 5.032, 23.676], [0.827, 1.23, 23.662], [4.809, 6.892, 23.681], [7.493, 3.148, 23.731], [2.139, 10.697, 23.685], [4.815, 11.168, 24.478], [7.515, 7.352, 24.523], [2.072, 3.559, 24.626], [7.504, 10.205, 24.477], [2.079, 6.383, 24.543], [4.787, 2.643, 24.507]]}}], "notes_on_the_results": {"notes": ["in cell 1 the two interfaces together are rich in the semiconductor's anions, as the search could choose among a face's endings and add atoms; a real contact with fewer to draw on could have another barrier", "the search could add or remove atoms at the chemical potentials given, as if from a reservoir, and the interface energy includes what that gained; had the two crystals been their only source, with pure elements left over or the alloy's proportions shifted, the same cells would give 1.34 J/m², or less if those elements reacted in turn"]}, "run_times": ["structure search with the learned potential PET-MAD, 2 runs (136 to 210 atoms): 517 to 730 s each on 16 vCPUs (Intel Xeon).", "r²SCAN relaxation in our DFT code (210 atoms): 719 s on 16 vCPUs (Intel Xeon).", "r²SCAN single point in our DFT code (210 atoms): 985 s on 16 vCPUs (AMD EPYC)."]}